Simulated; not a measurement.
{"formula": "InGa7N8", "space_group": "Cm", "property": "point defect", "of": {"defect": "Si on Ga's site", "site": ["Ga", "4b", 0.2498, 0.2524, 0.5026]}, "method": {"name": "HSE06 supercell at one k-point, with the atoms held where r²SCAN left them after a search in PBEsol, and corrected for its size", "program": "VASP 6.6.1, with our DFT code for the band gap and the permittivities, and pydefect 0.10.1 for the correction", "known_error": "Twenty donors' levels were 0.13 eV from measured ones on average, but the eight deeper than 0.1 eV were 0.3 off and the worst 1.2."}, "notes": ["Charges from +1 to −1 were calculated, in a supercell of 64 atoms whose images lie 10.0 Å apart. There, at one mean-value k-point, away from Γ, VASP relaxed ten defect structures with PBEsol, and then, with r²SCAN, the best at each charge that the defect held. A relaxation stops, often at its first step in the second functional, once it is predicted to gain under 4 meV more in the first or 8 meV in the second, and that gain is counted. One that runs out of steps may have up to 50 meV left. The size correction (after Kumagai and Oba) uses a static permittivity of 10.0 to 11.0 by axis. Of three sites it is on the one that is lowest at a charge of +1, by 0.17 and 0.29 eV in PBEsol. Its other charges were started only there, and on another site its levels may differ. Of the five sites that Ga has, only three were calculated.", "A DX centre isn't ruled out, since the search has missed that deep state of charge −1 in other such donors. Only the nearest neighbours are listed, so longer bonds may be left out.", "The remaining notes are on the crystal's structure and ground state.", "The gap in r²SCAN is typically 20 to 30% too narrow, by our tests."], "caution": "Some of these results are doubtful; see the notes after them.", "values": {"host_band_gap_eV": 2.69, "stable_charges": [1, 0], "transition_levels": [{"charges": "+1/0", "above_valence_band_eV": 2.67, "below_conduction_band_eV": 0.02, "kind": "shallow donor"}]}, "structure": {"cell": {"a": 10.509, "b": 6.455, "c": 7.669, "beta": 133.15}, "sites": [["In", "2a", 0, 0, 0], ["Ga", "2a", 0.0865, 0, 0.6668], ["Ga", "2a", 0.501, 0, 0.0054], ["Ga", "2a", 0.578, 0, 0.6665], ["Ga", "4b", 0.2498, 0.2524, 0.5026], ["Ga", "4b", 0.3363, 0.2496, 0.1729], ["N", "2a", 0.2018, 0, 0.0009], ["N", "2a", 0.2747, 0, 0.6686], ["N", "2a", 0.69, 0, 0.0039], ["N", "2a", 0.7544, 0, 0.6489], ["N", "4b", 0.0246, 0.2636, 0.1807], ["N", "4b", 0.4376, 0.2522, 0.5038]], "relaxed_in": "r²SCAN", "starting_structure": "an ordered model of a disordered alloy, made by putting other elements into a structure from the Materials Project or the Crystallography Open Database and relaxing it with the learned potential PET-OMat"}, "ground_state": {"method": "r²SCAN", "program": "our DFT code", "energy_above_hull_meV_per_atom": 30, "magnetic_order": "none"}, "notes_on_the_results": {"notes": ["VASP then ran HSE06 on two of the defect's structures and on the perfect cell, with the atoms held. Those are the states that were stable in r²SCAN or might become so, and the hybrid hasn't tested any other charge. The valence-band top is the perfect cell's highest level, moved by r²SCAN's step from its k-point to the true top, and the gap of 2.7 eV is HSE06's by our DFT code.", "As the Fermi level rises through the gap, the defect's charge goes from +1 to 0. (+1/0) is shallow: no deeper state of its electron was found, and a hydrogen-like model with a calculated band mass of 0.17 free-electron masses binds it by roughly 0.022 eV. No negative state was found to be stable in the gap.", "Counting from the valence-band top, the study from r²SCAN's energies, in the same gap, has (+1/0) shallow, about 0.022 eV from the conduction-band bottom by a hydrogen-like model.", "At a charge of +1, it has 4 N at 1.76 to 1.80 Å, where Ga had 4 N at 1.93 to 1.97 Å.", "In HSE06 some of the charge is in a band at a charge of 0, so that state is left out.", "These further numbers aren't settled. A state at a charge of 0 isn't counted, since some of the charge is in a band. If it is counted, then by HSE06's own states, at +1 and 0, (+1/0) lies 0.81 eV inside the conduction band. The energy of so spread an electron depends on the cell. At its one k-point, the perfect crystal's lowest empty level lies 1.23 eV above the conduction-band bottom, and the electron gains up to 0.17 eV by exchange with itself.", "A shallow level's depth isn't the hybrid's own, since the model takes its mass and permittivity from the study in r²SCAN. HSE06 often makes so wide a gap too narrow, by a few tenths of an eV or, in the widest, by over 2 eV, so levels may lie further from one edge or both than is given, and one just inside the true gap may be missed."]}, "run_times": {"this_property": ["Our DFT code, r²SCAN single point (16 atoms, 45 k-points): 10 s on 4 vCPUs (AMD EPYC).", "Our DFT code, HSE06 single point (16 atoms, 45 k-points): 62 s on 16 vCPUs (AMD EPYC).", "Our DFT code, r²SCAN single point with band energies (16 atoms, 100 k-points, bands at 4 k-points): 15 s on 4 vCPUs (AMD EPYC).", "Our DFT code, r²SCAN DFPT Γ-point phonons, permittivity and Born charges with their ground state (16 atoms, 96 k-points, 336-point k-mesh for the density and further k-points of its own for the field's response): 2.1 min on 16 vCPUs (AMD EPYC).", "pydefect, finite-size charge corrections, 10 runs: 2 s each on 4 vCPUs, summing to 20 s.", "Its runs, timed or not, include those on the perfect crystal, and the semilocal search for the defect's structures."]}}